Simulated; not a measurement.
{"formula": "Dy5Mo2O12", "space_group": "C2", "property": "Bader charges", "method": {"name": "r²SCAN+U (U = 2.7 eV on Mo), with Bader's analysis of the density", "program": "our DFT code", "known_error": "In our tests on ten compounds of lanthanides with 4f in the core, our DFT code's charge on the lanthanide was 0.03 to 0.08 e higher than VASP's, and no other element's differed by more."}, "notes": ["Sites are numbered by element in the order of the structure's list, and are given only where an element's atoms differ by 0.05 e or more.", "A Bader charge is not an oxidation state: in a salt it's usually smaller, and in an alloy it also counts how the atoms share the space.", "Our own script averages the atoms' charges, and gives any maximum of the density on a bond between two like atoms of a non-metal or metalloid to those atoms.", "The remaining notes are on the crystal's structure and ground state.", "Dy is calculated as trivalent, with its 4f electrons held in the core, so their moment and levels are left out. Its PAW file is pslibrary's, regenerated with an added f projector that was set by agreement with VASP.", "The gap in r²SCAN+U may be too narrow, but a U on Mo or W can also open a gap in a crystal that is really a metal.", "r²SCAN+U can choose the wrong magnetic order, or give one to a crystal that really has none.", "With a U, an order of the d orbitals can distort a crystal far more than it really does."], "caution": "The crystal's structure or ground state is in some doubt; see the notes after the results.", "structure": {"cell": {"a": 12.243, "b": 5.747, "c": 7.478, "beta": 107.97}, "sites": [["Dy", "2a", 0, 0, 0], ["Dy", "4c", 0.1866, 0.5044, 0.3231], ["Dy", "4c", 0.1951, 0.5001, 0.861], ["Mo", "2b", 0, 0.2391, 0.5], ["Mo", "2b", 0, 0.7944, 0.5], ["O", "4c", 0.0003, 0.5133, 0.6835], ["O", "4c", 0.0005, 0.0146, 0.2972], ["O", "4c", 0.1534, 0.7503, 0.0728], ["O", "4c", 0.1563, 0.2545, 0.0772], ["O", "4c", 0.1592, 0.7504, 0.582], ["O", "4c", 0.1687, 0.2665, 0.5839]], "relaxed_in": "r²SCAN+U (U = 2.7 eV on Mo)", "starting_structure": "a calculated one from the Materials Project"}, "values": {"mean_charges_e": {"Dy": 2.21, "Mo": 2.4, "O": -1.32}, "charges_of_unlike_sites_e": {"Dy1": 2.25, "Dy2": 2.22, "Dy3": 2.18, "Mo1": 2.31, "Mo2": 2.5, "O1": -1.31, "O2": -1.2, "O3": -1.42, "O4": -1.42, "O5": -1.25, "O6": -1.32}, "mean_basin_volumes_Å3": {"Dy": 13.6, "Mo": 9.5, "O": 13.6}}, "ground_state": {"method": "r²SCAN+U", "program": "our DFT code", "energy_above_hull_meV_per_atom": 0, "magnetic_order_without_4f_moments": "antiferromagnetic"}, "notes_on_the_results": {"notes": ["The remaining notes are on the crystal's structure and ground state.", "The crystal's relaxation began in space group C2/m with 19 atoms in the primitive cell, and didn't keep that symmetry.", "A U works against bonds between atoms of Mo or W, and favours moments in their place: in our tests with r²SCAN, it removed the pairs of MoO₂'s measured structure, and took the real La₂Mo₂O₇ from 9 to 67 meV per atom above the hull. Here such atoms have moments and lie near enough to bond, so those moments, the structure and any gap may be false."]}, "run_times": {"this_property": ["Our DFT code, r²SCAN+U single point with Bader charges (38 atoms, 90 k-points, spin-polarised): 3.9 min on 16 vCPUs (AMD EPYC)."]}}